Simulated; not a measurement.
{"material": "amorphous SiO₂/largely crystalline HfO₂ with an oxide layer of Th, at 3.6×10¹⁴ cations/cm²", "family": "thinner and thicker dipole layers between amorphous silica and largely crystalline hafnia", "design": {"dopant": "Th", "codopant": null, "share": 50, "cations": 4}, "added_cations_1e14_per_cm2": {"Th": 3.63}, "method": "Learned potentials made this structure. NEP89 quenched the two films, and PET-MAD relaxed them, and then, with every mass set to 25 u, melted the middle of the stack at 5000 K, held it at 3200 K for 4.5 ps, cooled it to 1400 K in 9 ps and then to 100 K, and relaxed it. r²SCAN at 500 eV (PAW, Γ point, dipole correction) then relaxed it for up to 12 steps, towards 0.12 eV/Å. Atoms tagged 0 stayed where the potentials put them, and those tagged 2 moved as one body. The undoped stacks' and crystalline oxides' values were calculated beforehand in the DFT code, with the same PAW files. A threshold shift is the vacuum step of a blank, which is the same stack with a layer of HfO₂, less this stack's. The blank's layer has as many cations as this one. What HSE06 adds to the blank is taken from a blank with eight. No cell was tested for whether bonds still join the silica to the hafnia.", "check_against_measurements": "At this dose the method failed its check. With La, Al and Y, mean shifts from the blank were 0.165 V off, where predicting no shift gives 0.166, though the three came out in the measured order. From the stack with no layer, which wasn't the check's zero, they were 0.05 V off. The measured values were interpolated or scaled from other doses, and the other elements and quantities are unchecked at this one. No measured shift was compared for Th.", "limits": "There is no silicon channel, gate metal or fixed charge, and the layer was put at the interface by hand. The potentials have no explicit long-range electrostatics. PET-MAD's energies favour large dipoles more than r²SCAN's do, so it probably exaggerates differences between layers. The slab's free faces can set its gap. The melt's height is fixed by an assumed volume for each oxide, which the added thickness mostly repeats.", "note": "This is one small glass. Its step scatters from glass to glass by 0.6 to 1.2 V, depending on the layer, so only the mean of many is a prediction. A state's shares are as the DFT code divides it among the atoms, and another division would give other shares.", "zero_of_the_shifts": "The blank only adds HfO₂ to HfO₂, which should shift nothing, yet its vacuum step lies 0.21 ± 0.05 V from that of the stack with no layer, for an unknown cause. So the zero of these shifts is unsure by about that much, and those from the blank were mostly more negative than the measured ones.", "threshold_shift_of_all_cells_V": {"mean": -0.391, "standard_error": 0.071, "cells": 128, "mean_from_the_stack_with_no_layer": -0.178}, "r2SCAN": {"vacuum_step_hafnia_less_silica_eV": -1.767, "slab_gap_eV": 3.852, "highest_filled_state_shares": {"O": 0.95, "Si": 0.01, "Hf": 0.02, "Th": 0.02}, "lowest_empty_state_shares": {"O": 0.4, "Si": 0.0, "Hf": 0.6, "Th": 0.01}, "threshold_shift_V": -0.127, "largest_force_left_eV_per_angstrom": 0.055, "dopants": {"Th": {"effective_coordination_number": 5.54, "oxygen_bond_angstrom": 2.358, "share_of_its_oxygens_on_Si": 0.42, "share_of_its_oxygens_on_Hf": 0.63}}, "Si_O_Si_bridges": 42, "oxygens_on_one_Si": 12, "O_O_bonds": 0}, "structure_from_the_learned_potentials": {"cell_angstrom": [10.5, 10.5, 28.0], "elements": "O O O Si O Si O Si O O O Si Si O Si O Si O O Si O O O Si Si O O O Si Si O Si O Si O Si O Si O Si O O Si O Si O O O O Si O O O O O O O O O O Si O Si O Si O O O O O Si O O O O O Hf O Hf Hf Hf Hf O O O O Hf O O Hf O O Hf O O Hf O O Hf O O O Hf O O O O Hf O Hf Hf O O O Hf O Hf O Hf O Hf O O Hf O O O O O O O O O O Hf Hf O Hf O Hf O O Hf O O Th O O O O Th O Th O O Th", "tags": "000101100101110000010110110111000110101010011011010010101100001101010001111121112211212122222212221121112121221222111212111222212112112122122112111111111111", "positions_angstrom": [[5.747, 2.725, 7.566], [1.735, 3.892, 5.597], [0.318, 4.396, 7.744], [6.441, 2.859, 9.016], [6.294, 5.914, 7.426], [5.811, 3.355, 11.715], [1.299, 4.06, 10.149], [0.259, 4.372, 6.116], [9.318, 0.576, 5.335], [9.017, 5.699, 12.287], [5.131, 6.697, 5.33], [1.331, 10.439, 11.596], [0.396, 5.082, 9.239], [1.425, 1.526, 11.097], [8.843, 1.992, 5.996], [10.344, 5.91, 5.713], [7.461, 5.685, 8.528], [9.013, 8.357, 5.975], [1.593, 8.544, 7.699], [6.901, 8.21, 10.364], [6.5, 4.325, 5.375], [5.513, 8.958, 9.839], [9.864, 3.137, 11.723], [5.953, 2.95, 5.977], [1.533, 8.18, 9.32], [6.7, 8.249, 11.949], [3.918, 0.04, 8.562], [9.431, 5.018, 9.962], [9.349, 6.143, 13.772], [4.211, 8.929, 8.903], [9.634, 3.344, 5.506], [9.035, 6.769, 6.177], [1.346, 0.962, 8.368], [0.995, 3.057, 11.413], [5.417, 1.919, 12.407], [6.416, 5.857, 5.796], [0.965, 9.335, 10.37], [2.049, 9.017, 6.217], [7.087, 1.442, 9.495], [10.226, 0.905, 8.399], [7.115, 6.708, 9.762], [4.352, 7.884, 7.669], [3.193, 3.701, 6.325], [0.916, 6.65, 9.353], [8.875, 4.378, 11.364], [0.735, 9.336, 5.359], [3.081, 8.212, 9.814], [7.414, 3.741, 11.563], [9.304, 1.963, 7.565], [0.093, 8.242, 15.288], [8.743, 6.346, 7.75], [9.842, 10.011, 7.672], [5.202, 2.386, 16.61], [4.4, 3.028, 5.412], [7.984, 9.332, 9.85], [3.531, 5.275, 6.806], [5.352, 3.32, 10.142], [5.173, 4.29, 12.86], [7.236, 1.981, 5.661], [2.794, 10.474, 6.324], [9.833, 9.723, 6.072], [7.792, 6.409, 5.222], [8.099, 0.409, 10.292], [7.786, 0.468, 11.881], [3.943, 6.858, 6.432], [9.598, 0.902, 9.886], [7.516, 4.09, 8.845], [8.068, 6.346, 14.738], [2.828, 7.73, 5.619], [3.059, 2.506, 7.447], [2.815, 0.906, 7.677], [4.543, 8.297, 13.8], [0.209, 10.368, 12.767], [6.885, 9.831, 14.423], [7.773, 0.702, 17.172], [10.025, 4.878, 14.585], [0.436, 5.64, 22.348], [3.889, 4.218, 17.896], [6.113, 0.505, 16.054], [5.028, 2.908, 14.41], [2.187, 8.305, 21.243], [7.435, 5.641, 22.348], [0.282, 3.865, 16.672], [2.273, 8.129, 18.994], [7.437, 6.894, 20.764], [5.383, 9.115, 16.431], [9.186, 8.304, 21.246], [5.76, 5.664, 18.962], [7.434, 4.17, 20.96], [5.683, 3.054, 21.25], [0.435, 9.42, 20.96], [9.184, 4.493, 22.775], [7.437, 0.389, 22.354], [7.434, 1.643, 20.772], [9.59, 5.512, 18.41], [0.436, 0.388, 22.354], [5.69, 9.742, 22.775], [2.186, 4.491, 22.777], [9.008, 5.195, 16.468], [2.132, 2.758, 19.093], [7.438, 9.422, 20.957], [9.316, 2.818, 19.153], [3.682, 6.04, 18.769], [5.715, 8.341, 19.125], [5.68, 1.686, 22.726], [4.502, 0.689, 14.577], [2.184, 6.934, 22.715], [0.521, 3.836, 18.608], [5.685, 6.936, 22.718], [3.934, 5.641, 22.346], [7.584, 2.019, 18.565], [3.932, 4.168, 20.958], [9.184, 9.74, 22.778], [9.187, 1.684, 22.726], [1.145, 3.476, 14.715], [10.333, 7.16, 16.551], [0.394, 7.177, 18.585], [2.183, 1.681, 22.728], [5.849, 4.395, 17.313], [5.683, 4.495, 22.772], [4.12, 9.232, 17.972], [1.662, 5.551, 18.731], [9.106, 8.061, 19.095], [2.183, 3.051, 21.253], [0.435, 6.893, 20.762], [3.936, 6.894, 20.762], [2.188, 9.739, 22.773], [7.216, 6.243, 16.992], [9.188, 6.934, 22.72], [5.373, 4.834, 15.421], [0.399, 1.709, 14.752], [0.435, 1.641, 20.771], [5.811, 2.911, 19.071], [5.265, 0.409, 18.366], [9.184, 3.053, 21.252], [3.957, 2.013, 18.295], [3.932, 1.642, 20.77], [5.688, 8.305, 21.244], [1.606, 3.638, 12.782], [3.938, 0.388, 22.353], [3.94, 9.421, 20.959], [4.089, 7.142, 17.213], [7.225, 7.14, 18.764], [0.436, 4.168, 20.96], [2.979, 2.794, 14.993], [8.831, 0.573, 13.933], [7.78, 3.656, 17.177], [6.899, 1.971, 14.708], [1.612, 8.785, 15.423], [10.368, 7.387, 13.899], [2.291, 0.251, 14.75], [3.03, 0.367, 17.241], [5.756, 7.216, 15.09], [2.76, 10.236, 12.422], [9.585, 9.493, 15.296], [5.356, 10.013, 12.616]]}, "structure_after_r2SCAN": {"cell_angstrom": [10.5, 10.5, 28.0], "elements": "O O O Si O Si O Si O O O Si Si O Si O Si O O Si O O O Si Si O O O Si Si O Si O Si O Si O Si O Si O O Si O Si O O O O Si O O O O O O O O O O Si O Si O Si O O O O O Si O O O O O Hf O Hf Hf Hf Hf O O O O Hf O O Hf O O Hf O O Hf O O Hf O O O Hf O O O O Hf O Hf Hf O O O Hf O Hf O Hf O Hf O O Hf O O O O O O O O O O Hf Hf O Hf O Hf O O Hf O O Th O O O O Th O Th O O Th", "tags": "000101100101110000010110110111000110101010011011010010101100001101010001111121112211212122222212221121112121221222111212111222212112112122122112111111111111", "positions_angstrom": [[5.747, 2.725, 7.566], [1.735, 3.892, 5.597], [0.318, 4.396, 7.744], [6.454, 2.855, 9.009], [6.294, 5.914, 7.426], [5.888, 3.357, 11.693], [1.372, 4.027, 10.111], [0.259, 4.372, 6.116], [9.318, 0.576, 5.335], [9.102, 5.656, 12.24], [5.131, 6.697, 5.33], [1.424, 10.409, 11.565], [0.448, 5.055, 9.234], [1.514, 1.493, 11.066], [8.843, 1.992, 5.996], [10.344, 5.91, 5.713], [7.461, 5.685, 8.528], [9.013, 8.357, 5.975], [1.593, 8.544, 7.699], [6.941, 8.198, 10.345], [6.5, 4.325, 5.375], [5.529, 8.939, 9.849], [9.974, 3.1, 11.738], [5.953, 2.95, 5.977], [1.558, 8.156, 9.311], [6.794, 8.215, 11.93], [3.918, 0.04, 8.562], [9.486, 4.945, 9.938], [9.505, 6.095, 13.703], [4.226, 8.928, 8.902], [9.634, 3.344, 5.506], [9.035, 6.769, 6.177], [1.346, 0.962, 8.368], [1.097, 3.028, 11.382], [5.466, 1.93, 12.38], [6.416, 5.857, 5.796], [1.009, 9.327, 10.343], [2.049, 9.017, 6.217], [7.09, 1.425, 9.465], [10.226, 0.905, 8.399], [7.131, 6.692, 9.765], [4.352, 7.884, 7.669], [3.193, 3.701, 6.325], [0.95, 6.627, 9.351], [8.964, 4.313, 11.344], [0.735, 9.336, 5.359], [3.106, 8.186, 9.802], [7.504, 3.672, 11.527], [9.304, 1.963, 7.565], [0.3, 8.163, 15.215], [8.743, 6.346, 7.75], [9.842, 10.011, 7.672], [5.376, 2.309, 16.529], [4.4, 3.028, 5.412], [7.991, 9.334, 9.801], [3.531, 5.275, 6.806], [5.382, 3.332, 10.139], [5.315, 4.315, 12.848], [7.236, 1.981, 5.661], [2.794, 10.474, 6.324], [9.833, 9.723, 6.072], [7.792, 6.409, 5.222], [8.112, 0.404, 10.263], [7.82, 0.457, 11.849], [3.943, 6.858, 6.432], [9.614, 0.905, 9.888], [7.516, 4.09, 8.845], [8.237, 6.311, 14.678], [2.828, 7.73, 5.619], [3.059, 2.506, 7.447], [2.815, 0.906, 7.677], [4.655, 8.264, 13.754], [0.296, 10.318, 12.718], [7.053, 9.781, 14.358], [7.927, 0.641, 17.066], [10.184, 4.826, 14.501], [0.634, 5.561, 22.247], [4.081, 4.136, 17.818], [6.256, 0.413, 15.967], [5.18, 2.866, 14.364], [2.385, 8.226, 21.142], [7.633, 5.562, 22.247], [0.468, 3.815, 16.586], [2.47, 8.067, 18.892], [7.634, 6.814, 20.663], [5.54, 9.013, 16.333], [9.383, 8.225, 21.145], [5.962, 5.573, 18.906], [7.632, 4.09, 20.859], [5.88, 2.974, 21.149], [0.632, 9.34, 20.859], [9.382, 4.414, 22.674], [7.635, 0.309, 22.253], [7.631, 1.563, 20.671], [9.779, 5.444, 18.329], [0.633, 0.308, 22.253], [5.888, 9.662, 22.674], [2.383, 4.412, 22.676], [9.192, 5.143, 16.383], [2.314, 2.68, 18.99], [7.636, 9.343, 20.856], [9.516, 2.751, 19.06], [3.879, 5.945, 18.682], [5.898, 8.256, 19.022], [5.878, 1.606, 22.625], [4.64, 0.623, 14.523], [2.382, 6.854, 22.614], [0.712, 3.778, 18.514], [5.883, 6.857, 22.617], [4.132, 5.562, 22.245], [7.796, 1.957, 18.456], [4.13, 4.088, 20.857], [9.381, 9.66, 22.677], [9.385, 1.604, 22.625], [1.319, 3.436, 14.648], [10.51, 7.071, 16.46], [0.585, 7.103, 18.485], [2.381, 1.602, 22.628], [6.046, 4.318, 17.25], [5.881, 4.416, 22.671], [4.281, 9.127, 17.862], [1.857, 5.484, 18.637], [9.298, 7.984, 19.003], [2.381, 2.971, 21.152], [0.633, 6.813, 20.662], [4.134, 6.814, 20.662], [2.386, 9.66, 22.672], [7.386, 6.155, 16.91], [9.386, 6.855, 22.619], [5.538, 4.764, 15.373], [0.568, 1.675, 14.68], [0.633, 1.562, 20.67], [6.011, 2.811, 18.971], [5.38, 0.301, 18.273], [9.381, 2.974, 21.151], [4.121, 1.931, 18.185], [4.13, 1.563, 20.67], [5.886, 8.226, 21.143], [1.764, 3.615, 12.719], [4.135, 0.309, 22.252], [4.138, 9.342, 20.858], [4.289, 7.01, 17.114], [7.409, 7.057, 18.668], [0.633, 4.088, 20.86], [3.138, 2.743, 14.944], [8.956, 0.523, 13.891], [7.977, 3.577, 17.085], [7.046, 1.911, 14.624], [1.84, 8.638, 15.349], [10.531, 7.335, 13.815], [2.409, 0.185, 14.752], [3.17, 0.291, 17.111], [5.888, 7.109, 14.965], [2.856, 10.198, 12.372], [9.862, 9.464, 15.262], [5.435, 9.981, 12.581]]}, "run_times": ["melt and quench of 2 cells with the learned potential PET-MAD, 64 runs (156 atoms): 2,173 to 4,870 s each on 4 vCPUs (AMD EPYC, Intel Xeon).", "r²SCAN relaxation, 128 runs (156 atoms): 116 to 802 s each on 16 vCPUs (AMD EPYC, Intel Xeon).", "HSE06 single point, 4 runs (156 atoms): 356 to 681 s each on 16 vCPUs (AMD EPYC, Intel Xeon)."]}